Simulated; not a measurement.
{"formula": "MgAl6O10", "space_group": "Cm", "property": "relaxed structure and formation energy", "method": {"name": "r²SCAN", "program": "dft", "known_error": "On oxides and halides in our tests, it missed measured formation enthalpies by 0.07 eV per atom and volumes by 1% on average. Its competing phases and elements may have used any of our builds. Put on one zero, their energies agreed within 0.13 meV per atom in nine of ten, but about one magnetic run in fifty ended in another state."}, "notes": ["A learned potential took the relaxation's first steps, and DFT finished it. No distortion of lower symmetry was looked for, except any that an order of spins or orbitals brings, so the crystal may be unstable against one.", "The hull is built from a list of measured and predicted phases of these elements, in the same method. Most of those were relaxed by a learned potential and then loosely by DFT, which in a few left the potential's cell as it was.", "A label such as Mg1 counts that element's sites, in the structure's order.", "The formation energy is relative to hcp Mg, fcc Al and O₂ molecules.", "The relaxed crystal is itself among the listed phases, one from the Materials Project.", "The gap in r²SCAN is typically 20 to 30% too narrow, by our tests."], "caution": "Some of these results are doubtful; see the notes after them.", "values": {"formation_energy_eV_per_atom": -3.248, "energy_above_hull_meV_per_atom": 38, "cohesive_energy_eV_per_atom": 6.29, "band_gap_eV": 4.5, "density_g_per_cm3": 3.63, "volume_Å3_per_atom": 9.31, "magnetic_order": "none", "dimensions_of_bonding": 3, "is_polar": true, "nearest_neighbours_Å": {"Al–O": 1.72, "Mg–O": 1.9}, "neighbours": {"Mg1, Mg2, Mg3 and Mg4": "4 O at 1.90 to 2.01 Å [MgO₄ tetrahedron, angles 106 to 112°]", "Al1, Al5, Al7, Al8, Al10, Al11, Al14, Al15, Al16, Al17, Al18 and Al19": "6 O at 1.82 to 2.02 Å [AlO₆ octahedron, uneven bonds, angles 79 to 102°]", "Al2": "6 O at 1.79 to 2.08 Å [AlO₆ octahedron, uneven bonds, angles 80 to 105°]", "Al3 and Al6": "4 O at 1.72 to 1.86 Å [AlO₄ tetrahedron, angles 106 to 113°]", "Al4, Al9, Al12 and Al13": "4 O at 1.74 to 1.87 Å [AlO₄ tetrahedron, angles 103 to 117°]", "O1, O15, O21, O25, O28 and O30": "3 Al at 1.74 to 1.94 Å", "O2, O4, O12, O14, O19, O27 and O29": "3 Al at 1.87 to 1.96 Å and 1 Mg at 1.90 to 2.01 Å", "O3 and O10": "3 Al at 1.72 to 1.91 Å", "O5, O8, O13, O16, O18 and O20": "4 Al at 1.81 to 2.02 Å", "O6 and O11": "4 Al at 1.78 to 1.96 Å", "O7, O9, O17, O24 and O26": "1 Mg at 1.90 to 1.92 Å and 3 Al at 1.85 to 1.95 Å", "O22 and O23": "4 Al at 1.85 to 2.08 Å"}, "shortest_distances_of_other_pairs_Å": {"Al–Al": 2.76, "Mg–Al": 3.24, "Mg–Mg": 3.45}, "lowest_mixture_of_other_formulas": [{"formula": "Al2O3", "space_group": "R-3c", "share_of_atoms": 0.588, "formation_energy_eV_per_atom": -3.308, "structure_is_from": "the Materials Project"}, {"formula": "MgAl2O4", "space_group": "Fd-3m", "share_of_atoms": 0.412, "formation_energy_eV_per_atom": -3.254, "structure_is_from": "the Materials Project"}], "energy_above_that_mixture_meV_per_atom": 38}, "structure": {"cell": {"a": 9.772, "b": 5.668, "c": 23.122, "beta": 98.43}, "sites": [["Mg", "2a", 0.0014, 0, 0], ["Mg", "2a", 0.0565, 0, 0.1552], ["Mg", "2a", 0.4064, 0, 0.2056], ["Mg", "2a", 0.6505, 0, 0.9487], ["Al", "2a", 0.1205, 0, 0.8731], ["Al", "2a", 0.1471, 0, 0.3892], ["Al", "2a", 0.1929, 0, 0.6063], ["Al", "2a", 0.2476, 0, 0.7504], ["Al", "2a", 0.3262, 0, 0.9753], ["Al", "2a", 0.4649, 0, 0.3614], ["Al", "2a", 0.5103, 0, 0.578], ["Al", "2a", 0.5286, 0, 0.0781], ["Al", "2a", 0.6003, 0, 0.8072], ["Al", "2a", 0.7314, 0, 0.1799], ["Al", "2a", 0.7262, 0, 0.6832], ["Al", "2a", 0.8044, 0, 0.4115], ["Al", "2a", 0.8566, 0, 0.5557], ["Al", "2a", 0.9334, 0, 0.2834], ["Al", "4b", 0.0799, 0.2503, 0.484], ["Al", "4b", 0.1841, 0.2521, 0.283], ["Al", "4b", 0.2792, 0.2495, 0.0781], ["Al", "4b", 0.3751, 0.2547, 0.8732], ["Al", "4b", 0.4724, 0.2554, 0.6842], ["O", "2a", 0.0705, 0, 0.7211], ["O", "2a", 0.088, 0, 0.2428], ["O", "2a", 0.1643, 0, 0.5293], ["O", "2a", 0.196, 0, 0.0321], ["O", "2a", 0.2768, 0, 0.3326], ["O", "2a", 0.2748, 0, 0.8282], ["O", "2a", 0.3776, 0, 0.1225], ["O", "2a", 0.3814, 0, 0.6306], ["O", "2a", 0.4546, 0, 0.924], ["O", "2a", 0.494, 0, 0.4364], ["O", "2a", 0.5704, 0, 0.7256], ["O", "2a", 0.6024, 0, 0.2367], ["O", "2a", 0.6694, 0, 0.5311], ["O", "2a", 0.6815, 0, 0.0366], ["O", "2a", 0.7765, 0, 0.8329], ["O", "2a", 0.7836, 0, 0.3305], ["O", "2a", 0.8623, 0, 0.1289], ["O", "2a", 0.8739, 0, 0.6348], ["O", "2a", 0.972, 0, 0.9168], ["O", "2a", 0.9913, 0, 0.4322], ["O", "4b", 0.026, 0.2492, 0.8327], ["O", "4b", 0.0377, 0.2356, 0.3307], ["O", "4b", 0.1152, 0.2722, 0.6317], ["O", "4b", 0.1391, 0.2776, 0.1289], ["O", "4b", 0.2163, 0.2502, 0.4307], ["O", "4b", 0.2349, 0.219, 0.9241], ["O", "4b", 0.3254, 0.2776, 0.2368], ["O", "4b", 0.3197, 0.2502, 0.7209], ["O", "4b", 0.4214, 0.2247, 0.032], ["O", "4b", 0.4408, 0.2498, 0.5326]], "relaxed_in": "r²SCAN", "before_relaxation": {"source": "a calculated one from the Materials Project", "space_group": "Cm", "cell": {"a": 9.874, "b": 5.726, "c": 23.364, "beta": 98.48}, "sites": [["Mg", "2a", 0, 0, 0], ["Mg", "2a", 0.0538, 0, 0.1553], ["Mg", "2a", 0.4028, 0, 0.2057], ["Mg", "2a", 0.6508, 0, 0.9485], ["Al", "2a", 0.1216, 0, 0.8729], ["Al", "2a", 0.1446, 0, 0.3892], ["Al", "2a", 0.1946, 0, 0.606], ["Al", "2a", 0.2504, 0, 0.7499], ["Al", "2a", 0.3258, 0, 0.9753], ["Al", "2a", 0.4622, 0, 0.3618], ["Al", "2a", 0.5118, 0, 0.5781], ["Al", "2a", 0.5266, 0, 0.0781], ["Al", "2a", 0.6019, 0, 0.8073], ["Al", "2a", 0.7283, 0, 0.1799], ["Al", "2a", 0.7291, 0, 0.6832], ["Al", "2a", 0.8021, 0, 0.4115], ["Al", "2a", 0.8584, 0, 0.5557], ["Al", "2a", 0.9297, 0, 0.2835], ["Al", "4b", 0.0799, 0.2503, 0.4841], ["Al", "4b", 0.1805, 0.2525, 0.283], ["Al", "4b", 0.2771, 0.2493, 0.078], ["Al", "4b", 0.3762, 0.2543, 0.8731], ["Al", "4b", 0.4751, 0.2554, 0.6841], ["O", "2a", 0.0734, 0, 0.7209], ["O", "2a", 0.0844, 0, 0.2429], ["O", "2a", 0.165, 0, 0.5291], ["O", "2a", 0.1946, 0, 0.0318], ["O", "2a", 0.2739, 0, 0.3327], ["O", "2a", 0.276, 0, 0.8278], ["O", "2a", 0.3754, 0, 0.1225], ["O", "2a", 0.3835, 0, 0.6305], ["O", "2a", 0.4549, 0, 0.924], ["O", "2a", 0.4932, 0, 0.4367], ["O", "2a", 0.5732, 0, 0.7257], ["O", "2a", 0.599, 0, 0.2366], ["O", "2a", 0.6709, 0, 0.5309], ["O", "2a", 0.6795, 0, 0.0365], ["O", "2a", 0.7779, 0, 0.8329], ["O", "2a", 0.7804, 0, 0.3305], ["O", "2a", 0.8596, 0, 0.1289], ["O", "2a", 0.8764, 0, 0.6348], ["O", "2a", 0.9731, 0, 0.9166], ["O", "2a", 0.9893, 0, 0.4323], ["O", "4b", 0.0274, 0.2497, 0.8328], ["O", "4b", 0.0342, 0.2359, 0.3307], ["O", "4b", 0.1177, 0.2726, 0.6318], ["O", "4b", 0.1367, 0.2774, 0.1288], ["O", "4b", 0.2145, 0.2497, 0.4304], ["O", "4b", 0.2357, 0.219, 0.9239], ["O", "4b", 0.3217, 0.2776, 0.2368], ["O", "4b", 0.3228, 0.2503, 0.7209], ["O", "4b", 0.4196, 0.2249, 0.032], ["O", "4b", 0.4419, 0.2494, 0.5329]]}}, "notes_on_the_results": {"notes": ["Through its 4 O, each Mg shares corners with 12 Al. Through its 4 to 6 O, each Al shares edges with 0 to 6 Al, and corners with 0 to 6 Mg and 0 to 11 Al (Al–O–Al 117 to 134°).", "Learned potentials relaxed some other structures of this formula and put them higher, and DFT didn't calculate them, so one may still be lower.", "No moments survive from a start with parallel spins.", "Whether the band gap is direct is left open, since the calculated cell is nearly 5 copies of a smaller one, whose bands it folds together."]}, "run_times": {"relaxation_and_ground_state": ["The learned potential PET-MAD, first guess at the structure, which DFT may not use (68 atoms): 24 s on 4 vCPUs (Intel Xeon).", "r²SCAN single point, 2 runs (68 atoms): 49 s (16 k-points, spin-polarised) and 71 s (64 k-points) on 4 vCPUs (AMD EPYC 9R45).", "r²SCAN relaxation (68 atoms, 16 k-points, 6 steps): 18 s on 16 vCPUs (AMD EPYC).", "r²SCAN single point with band energies, 2 runs (68 atoms, 16 k-points): 2.0 min (bands at 47 k-points) and 2.8 min (bands at 38 k-points) on 4 vCPUs (Intel Xeon).", "r²SCAN single point with band energies (68 atoms, 16 k-points, bands at 34 k-points): 4 s on one H100 GPU.", "Together these used 34 vCPU-minutes and 4 s of an H100."]}}